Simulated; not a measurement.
{"fragment": "CH3C(CH3)CH3", "formula": "C4H9", "face": "Ru(10-15)", "about": "Part of a network of reactions for the thermal atomic layer deposition of Ru on itself. The slab was cut from the crystal at rev-vdW-DF2's lattice (a = 2.711, c = 4.276 Å), and is 7.2 Å thick, with its lowest 50% of atoms held. It has narrow (0001) terraces, between steps of both close-packed sorts. In rev-vdW-DF2's tests of this slab with Cl, CO and an adatom, a finer k-mesh than the energies' moved an energy of adsorption by up to 0.01 eV (0.6%), a wider cell (where the site was the same) by 0.01 eV (0.6%), and more held layers by 0.13 eV (7.0%), where the percentages are of those energies' mean size.", "method": "Plane-wave PAW DFT. rev-vdW-DF2 made the structures and vibrations, from starts that learned potentials proposed, and r²SCAN+rVV10, optB88-vdW and RPBE are single points on those structures. optB88-vdW is close kin to rev-vdW-DF2, so their agreement shows little, and RPBE has no dispersion, so it binds large fragments too weakly. A star marks what is adsorbed. Each fragment is alone in its cell on a clean face, where a film that grows is crowded and rough. Energies are electronic, with no zero-point energy unless they say so. The slab is Ru80, with its lowest 40 atoms held, in a cell of 1.35 nm² by 25 Å, with a dipole correction. Its k-mesh is 2×2 shifted for structures and 3×3 for energies, which are extrapolated from a Gaussian smearing of 0.2 eV. Each energy had a search for lower electronic states. rev-vdW-DF2's also tested for a magnet, and the other methods have spin only where it found one. Free molecules and solids were relaxed in rev-vdW-DF2 too, in cells and meshes of their own, and each method has one cutoff for them and the slab. Atoms count as bonded within 1.22 times the sum of their covalent radii plus 0.1 Å, and hollows of different stacking aren't told apart. Wavenumbers are with the slab held still, so by the reduced mass the stretch of a bond to one of its atoms is too low, by up to about half where that atom is much the lighter.", "search": "The learned potential PET-MAD relaxed 112 starts, which were made by docking it at random sites. It then tried 64 changes to the lowest. Another learned potential relaxed 144 more starts. DFT relaxed 5 of the proposed structures.", "known_errors": ["Against 9 binding energies of H, O and small molecules on Ru, Rh and Ir, derived from measurements, the mean absolute error was 0.33 eV (29% of the mean size) in rev-vdW-DF2, 0.49 (43%) in r²SCAN+rVV10, 0.33 (29%) in optB88-vdW and 0.29 (25%) in RPBE. In rev-vdW-DF2, all of them were too strong. RPBE's error is mostly that of NH₃ and two alkanes, which it binds too weakly or not at all. In rev-vdW-DF2, 7 differences between them of over 0.2 eV (0.61 on average) were 25% off, and 100% had the right sign. So rev-vdW-DF2 missed our pass mark (0.2 eV and 25%, with differences under 50% off and 85% right in sign). Trends between faces are barely tested. No measured case had a halogen, a precursor or a large ligand, or was on Mo or a compound.", "A random 75 early fragments were searched again, about three times as hard and from another seed. In rev-vdW-DF2 that found a state over 0.1 eV lower (3% of a mean formation energy) in 6 of them, by at most 0.8 eV. The larger ones among them had had about 50 to 65 starts on PET-MAD, where later ones have 112."], "first_starts_that_became_something_else_on_PET-MAD": {"CH3C(CH2)CH3* + H*": 4}, "formation_energy_eV": {"reaction": "4 CH4(g) → CH3C(CH3)CH3* + 3.5 H2(g)", "rev-vdW-DF2": 1.54, "r²SCAN+rVV10": 1.59, "optB88-vdW": 1.58, "RPBE": 3.16, "range": "1.62 eV, 82% of their mean size (0.05 eV without RPBE)", "signs": "agree"}, "in_rev-vdW-DF2": {"bonded": "C to 1 Ru (×2); H to 1 Ru", "bonds_to_the_slab_Å": {"C5–Ru(s)": [2.13], "C10–Ru(s)": [2.37], "H11–Ru(s)": [1.88]}, "own_bonds_Å": {"C1–C5": 1.51, "C5–C6": 1.51, "C5–C10": 1.5, "C10–H11": 1.19}, "bader_charge_e": -0.09, "bader_charges_e": {"C1": 0.02, "C5": -0.09, "C6": -0.05, "C10": -0.08}, "work_function_eV": {"clean": 4.87, "with_it": 4.24}, "d_band_centre_of_the_bonded_atoms_when_clean_eV": -1.32, "largest_move_of_a_slab_atom_Å": 0.11, "wavenumbers_cm-1": "54 78 93 183 214 253 259 286 353 374 385 453 750 892 905 947 963 964 1069 1158 1218 1268 1306 1349 1373 1399 1414 1420 1493 1533 2036 2534 2871 2874 2936 2951 2955 2992 3028", "poses_and_their_eV_above_it_on_the_structures_mesh": [["C to 1 Ru (×2); H to 1 Ru", 0.0], ["C to 1 Ru (×2)", 0.01], ["C to 1 Ru (×3); H to 1 Ru", 0.03]], "structure_Å": "C1 0.00 0.00 2.22; H2 -0.91 0.31 1.68; H3 -0.20 0.08 3.30; H4 0.18 -1.06 1.98; C5 1.18 0.88 1.84; C6 0.91 2.34 2.12; H7 -0.01 2.70 1.63; H8 0.79 2.54 3.21; H9 1.80 3.02 1.89; C10 2.52 0.39 2.29; H11 3.25 0.09 1.39; H12 2.49 -0.54 2.86; H13 3.14 1.15 2.79; Ru(s) 2.10 0.51 -0.04"}, "run_times": ["a search for a fragment's poses with the learned potential PET-MAD (93 atoms): 575 s on 16 vCPUs (Intel Xeon).", "relaxations with a learned potential, and not DFT (93 atoms): 26 s on one shared H100.", "rev-vdW-DF2 relaxation of a slab, 6 runs (80 to 93 atoms): 45 to 689 s each on 16 vCPUs (AMD EPYC, Intel Xeon).", "rev-vdW-DF2 single point on a slab, with a search for lower electronic states, 3 runs (80 to 93 atoms): 31 to 749 s each on 16 vCPUs (AMD EPYC, Intel Xeon).", "r²SCAN+rVV10 single point on a slab, with a search for lower electronic states, 2 runs (80 to 93 atoms): 170 to 279 s each on 16 vCPUs (AMD EPYC).", "optB88-vdW single point on a slab, with a search for lower electronic states, 2 runs (80 to 93 atoms): 45 to 92 s each on 16 vCPUs (AMD EPYC).", "RPBE single point on a slab, with a search for lower electronic states, 2 runs (80 to 93 atoms): 39 to 117 s each on 16 vCPUs (AMD EPYC, Intel Xeon).", "rev-vdW-DF2 force constants of an adsorbate by finite differences in the DFT code, 3 runs (93 atoms): 1,018 to 2,149 s each on 16 vCPUs (AMD EPYC, Intel Xeon)."]}